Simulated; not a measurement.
{"formula": "Ba3Sr3Ag2Zn", "space_group": "Amm2", "property": "electric field gradients and quadrupole couplings", "method": {"name": "r²SCAN", "program": "dft", "known_error": "In our tests on 74 crystals, none a known magnet or with a U, 83 quadrupole couplings lay typically 10% from the measured ones, but small ones can be far off, and in four salts with nearly degenerate d orbitals Fe's Mössbauer splittings were mostly 1.6 to 3 times too large."}, "notes": ["The gradients are for atoms at rest. Vzz is the tensor's principal value of largest size. A coupling is the size of eQVzz/h, for the isotope's tabulated quadrupole moment Q (Stone, IAEA, INDC(NDS)-0833, 2021). A site's number counts its element's sites in the structure's order.", "The gradients are those of the magnetic state, whose order, uneven filling of the orbitals or slight distortion can give a site a gradient or an asymmetry that the structure's symmetry forbids. Where it makes a site's atoms differ, the largest is given. An NQR line leaves out the hyperfine field of that order, which would split it.", "The remaining notes are on the crystal's structure and ground state.", "r²SCAN can give a metal moments that are too large, or that the real one lacks, and can choose the wrong order."], "caution": "Some of these results are doubtful; see the notes after them.", "values": {"sites": {"Ba1": {"Vzz_1e21_V_per_m2": -2.83, "asymmetry": 0.29, "isotope": "137Ba", "quadrupole_coupling_size_MHz": 16.1, "highest_NQR_line_MHz": 8.18}, "Ba2": {"Vzz_1e21_V_per_m2": 2.86, "asymmetry": 0.34, "isotope": "137Ba", "quadrupole_coupling_size_MHz": 16.3, "highest_NQR_line_MHz": 8.3}, "Sr1": {"Vzz_1e21_V_per_m2": 2.01, "asymmetry": 0.62, "isotope": "87Sr", "quadrupole_coupling_size_MHz": 14.9, "highest_NQR_line_MHz": 2.4}, "Sr2": {"Vzz_1e21_V_per_m2": 2.56, "asymmetry": 0.7, "isotope": "87Sr", "quadrupole_coupling_size_MHz": 18.9, "highest_NQR_line_MHz": 3.02}, "Ag": {"Vzz_1e21_V_per_m2": -3.72, "asymmetry": 0.22}, "Zn": {"Vzz_1e21_V_per_m2": 0.58, "asymmetry": 0.3, "Vzz_axis": "along c (towards a neighbouring Sr)", "isotope": "67Zn", "quadrupole_coupling_size_MHz": 1.72, "highest_NQR_line_MHz": 0.508}}}, "structure": {"cell": {"a": 5.244, "b": 15.814, "c": 8.738}, "sites": [["Ba", "2a", 0, 0, 0], ["Ba", "4d", 0, 0.1298, 0.3828], ["Sr", "2b", 0.5, 0, 0.6603], ["Sr", "4e", 0.5, 0.2019, 0.0331], ["Ag", "4d", 0, 0.167, 0.761], ["Zn", "2b", 0.5, 0, 0.2546]], "relaxed_in": "r²SCAN", "starting_structure": "a calculated one from the Alexandria database"}, "ground_state": {"method": "r²SCAN", "program": "dft", "energy_above_hull_meV_per_atom": 91, "magnetic_order": "antiferromagnetic"}, "notes_on_the_results": {"notes": ["At Zn, a coarser mesh of k-points changes the gradient by 6%.", "At Ba1, Ba2, Sr1, Sr2 and Ag, a coarser mesh of k-points may change the gradient by up to a quarter, or by 0.04 × 10²¹ V/m² where it is small.", "The remaining notes are on the crystal's structure and ground state.", "The crystal's relaxation began in space group P-62m with 9 atoms in the primitive cell, and didn't keep that symmetry."]}, "run_times": {"this_property": ["r²SCAN single point with electric field gradients, 2 runs (18 atoms, spin-polarised): 93 s (120 k-points) and 2.8 min (270 k-points) on 16 vCPUs (AMD EPYC)."]}}